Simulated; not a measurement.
{"formula": "Ti5NbIn4", "space_group": "P4/mmm", "property": "magnetocrystalline anisotropy and orbital moments", "method": {"name": "r²SCAN with spin–orbit coupling, in the projected form, by second variation, summed by tetrahedra", "program": "dft", "known_error": "On 20 ferromagnetic metals in our tests, given their measured structures and orders, it had the measured easy direction for 16 and the anisotropy constant within a factor of two for 10, but another order can reverse its sign. r²SCAN has no unique form for spins that can tilt. On 60 random magnets with small cells, in the DFT code but with smearing, older PAW data and coarser k-meshes, the spin–orbit part in its multicollinear form, which we trust less, differed from the projected form's by a median of 21%, and had the other sign for 6. In the projected form, second variation came within 10% of self-consistent runs for 56 of the 58 of those that had both."}, "notes": ["In the calculated order, spins are opposed in all of the Ti1–Ti2 pairs at 3.11 Å and in none of the Ti1–Ti1 pairs at 3.47 Å. An element's sites are numbered as they come in the structure. The real crystal's pattern can be another.", "The anisotropy is for 0 K, and includes the dipolar energy. We haven't tested the orbital moments against measurements.", "The remaining notes are on the crystal's structure and ground state.", "r²SCAN can give a metal moments that are too large, or that the real one lacks, and can choose the wrong order."], "caution": "The crystal's structure or ground state is in some doubt; see the notes after the results.", "structure": {"cell": {"a": 3.473, "c": 15.735}, "sites": [["Ti", "1a", 0, 0, 0], ["Ti", "2g", 0, 0, 0.1978], ["Ti", "2g", 0, 0, 0.408], ["Nb", "1d", 0.5, 0.5, 0.5], ["In", "2h", 0.5, 0.5, 0.0995], ["In", "2h", 0.5, 0.5, 0.3044]], "relaxed_in": "r²SCAN", "starting_structure": "a calculated one from the Alexandria database"}, "values": {"anisotropy_constant_MJ_per_m3": 0.51, "anisotropy_energy_meV_per_magnetic_atom": 0.2, "easy_axis": "c", "direction_is_clear_of_the_k_point_error": true, "spin_magnetisation_T": 0.08, "orbital_moments_μB": {"spins along c": {"Ti1": -0.056, "Ti2": -0.053, "Ti3": -0.005, "Nb": -0.003}, "spins along a": {"Ti1": -0.028, "Ti2": -0.031, "Ti3": -0.002, "Nb": -0.002}}}, "ground_state": {"method": "r²SCAN", "program": "dft", "energy_above_hull_meV_per_atom": 72, "magnetic_order": "ferrimagnetic"}, "notes_on_the_results": {"notes": ["Spin–orbit coupling is added to the collinear state by second variation. In r²SCAN the spin moments within atomic spheres are Ti1 −1.06, Ti2 1.12, Ti3 −0.14, Nb 0.12 μB.", "The easy axis is c. Spins at right angles to it, along a, cost 0.202 meV per magnetic atom more, so K = 0.51 MJ/m³, to within about 0.02 from the k-points and how they are summed.", "In meV per magnetic atom, the energy along a less that along c is made of +0.201 from spin–orbit coupling in second variation with smearing, +0.018 from removing the smearing and −0.017 from the dipolar fields between the atoms (without a sample's shape). Half the change in each element's spin–orbit energy is Ti +0.084, Nb −0.012, In +0.126. That splits what two elements cause together equally between them, and would add up to the first part if second order were exact.", "Orbital moments are means over a site's atoms, projected on orthogonalised (Löwdin) atomic orbitals, in second variation, and positive where parallel to the atom's spin.", "The anisotropy field 2|K|/M would be 15.6 T and the hardness 9.73, but no field, magnetic hardness or energy product is given as a value where μ₀M is under 0.2 T.", "The dipolar part is summed over the spin density of the run without spin–orbit coupling. It leaves out each atom's field on itself, taking an atom to be all the points that lie nearest to it. With touching spheres as the atoms, it would be −0.018 meV per magnetic atom, in place of −0.017.", "In its projected form, r²SCAN sees the spin density only along the direction that is being tested, so a tilt of the spins away from that direction has no exchange field.", "The finest k-mesh has 2,904 points. The directions' energies are summed on it by tetrahedra, which have no smearing but converge more slowly with the k-mesh. The density, the spin and orbital moments and the elements' shares have a Gaussian smearing of 0.1 eV. The PAW data and the cutoff, of 396 eV, are the defaults of the DFT code.", "The remaining notes are on the crystal's structure and ground state.", "Started from a learned potential's guess instead, DFT relaxes the crystal into another form, with space group P4/mmm and 19.02 Å³ per atom, which is 10 meV per atom lower, and which the energy above the hull doesn't count.", "Against the structure on which the magnetic orders were first compared, the lowest one's relaxation strains the crystal by up to 2.8%."]}, "run_times": {"this_property": ["r²SCAN single point (10 atoms, 363 k-points, spin-polarised): 44 s on 4 vCPUs (Intel Xeon).", "NumPy and SciPy, dipolar sum over the spin density: 8 s on 4 vCPUs (Intel Xeon).", "r²SCAN single point with force-theorem magnetic anisotropy, continued from the converged state (10 atoms, 363 k-points, 2,904-point k-mesh for the non-self-consistent bands, spin-polarised): 5.9 min on 4 vCPUs (Intel Xeon).", "Together these used 27 vCPU-minutes."]}}